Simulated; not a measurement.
{"formula": "Cr2CoNi6", "space_group": "Fmmm", "property": "magnetocrystalline anisotropy and orbital moments", "method": {"name": "r²SCAN with spin–orbit coupling, in the projected form, by second variation, summed by tetrahedra", "program": "dft", "known_error": "On 20 ferromagnetic metals in our tests, given their measured structures and orders, it had the measured easy direction for 16 and the anisotropy constant within a factor of two for 10, but another order can reverse its sign. r²SCAN has no unique form for spins that can tilt. On 60 random magnets with small cells, in the DFT code but with smearing, older PAW data and coarser k-meshes, the spin–orbit part in its multicollinear form, which we trust less, differed from the projected form's by a median of 21%, and had the other sign for 6. In the projected form, second variation came within 10% of self-consistent runs for 56 of the 58 of those that had both."}, "notes": ["The anisotropy field is 2K/M, the magnetic hardness is √(K/μ₀M²), and the bound on the energy product is for a coercivity as large as that field.", "The anisotropy is for 0 K, and includes the dipolar energy. We haven't tested the orbital moments against measurements.", "An element's sites are numbered as they come in the structure.", "The remaining notes are on the crystal's structure and ground state.", "r²SCAN puts the magnetic metals Cr, Fe and Co too low in energy beside many of their compounds, so one that has been made can seem unstable, most of all where that element is among its competing phases.", "r²SCAN can give a metal moments that are too large, or that the real one lacks, and can choose the wrong order."], "caution": "The crystal's structure or ground state is in some doubt; see the notes after the results.", "structure": {"cell": {"a": 3.491, "b": 10.65, "c": 10.657}, "sites": [["Cr", "8h", 0, 0.3327, 0], ["Co", "4a", 0, 0, 0], ["Ni", "8i", 0, 0, 0.3328], ["Ni", "16m", 0, 0.1654, 0.169]], "relaxed_in": "r²SCAN", "starting_structure": "a calculated one from the Alexandria database"}, "values": {"anisotropy_constant_MJ_per_m3": 0.76, "anisotropy_energy_meV_per_magnetic_atom": 0.16, "easy_axis": "c", "hard_axis": "b", "direction_is_clear_of_the_k_point_error": true, "anisotropy_field_T": 3.8, "magnetic_hardness_parameter": 1.94, "bound_on_the_energy_product_kJ_per_m3": 51, "spin_magnetisation_T": 0.51, "orbital_moments_μB": {"spins along c": {"Cr": -0.007, "Co": 0.084, "Ni1": 0.032, "Ni2": 0.035}, "spins along a": {"Cr": 0.002, "Co": 0.069, "Ni1": 0.028, "Ni2": 0.027}}}, "ground_state": {"method": "r²SCAN", "program": "dft", "energy_above_hull_meV_per_atom": 74, "magnetic_order": "ferrimagnetic"}, "notes_on_the_results": {"notes": ["In the calculated order, spins are opposed in all of the Cr–Cr pairs at 2.48 Å and in half of the Co–Cr pairs at 2.49 Å. The real crystal's pattern can be another.", "Spin–orbit coupling is added to the collinear state by second variation. In r²SCAN the spin moments within atomic spheres are Cr 2.45 and −2.41; Co 1.79; Ni1 0.48; Ni2 0.48 μB. The magnetic atoms are taken to be those of Cr and Co.", "The easiest direction is c. Spins along a cost 0.157 meV per magnetic atom more, and along b, the hardest, 0.179. The barrier between the first two is K = 0.76 MJ/m³, to within about 0.04 from the k-points and how they are summed.", "In meV per magnetic atom, the energy along a less that along c is made of +0.127 from spin–orbit coupling in second variation with smearing, +0.015 from removing the smearing and +0.016 from the dipolar fields between the atoms (without a sample's shape). Half the change in each element's spin–orbit energy is Cr −0.001, Co +0.034, Ni +0.090. That splits what two elements cause together equally between them, and would add up to the first part if second order were exact.", "Orbital moments are means over a site's atoms, projected on orthogonalised (Löwdin) atomic orbitals, in second variation, and positive where parallel to the atom's spin.", "The dipolar part is summed over the spin density of the run without spin–orbit coupling. It leaves out each atom's field on itself, taking an atom to be all the points that lie nearest to it. With touching spheres as the atoms, it would be +0.017 meV per magnetic atom, in place of +0.016.", "In its projected form, r²SCAN sees the spin density only along the direction that is being tested, so a tilt of the spins away from that direction has no exchange field.", "The finest k-mesh has 10,125 points. The directions' energies are summed on it by tetrahedra, which have no smearing but converge more slowly with the k-mesh. The density, the spin and orbital moments and the elements' shares have a Gaussian smearing of 0.1 eV. The PAW data and the cutoff, of 561 eV, are the defaults of the DFT code.", "The remaining notes are on the crystal's structure and ground state.", "In its magnetic order, a distortion shifts atoms by up to 0.03 Å, which is averaged out in the structure that is given."]}, "run_times": {"this_property": ["r²SCAN single point (9 atoms, 375 k-points, spin-polarised): 48 s on 4 vCPUs (Intel Xeon).", "NumPy and SciPy, dipolar sum over the spin density: 5 s on 4 vCPUs (Intel Xeon).", "r²SCAN single point with force-theorem magnetic anisotropy, continued from the converged state, 2 runs (9 atoms, 375 k-points, spin-polarised): 8.3 min (3,000-point k-mesh for the non-self-consistent bands) and 20 min (10,125-point k-mesh for the non-self-consistent bands) on 4 vCPUs (Intel Xeon).", "Together these used 2.0 vCPU-hours."]}}